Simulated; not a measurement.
{"formula": "MnAl", "space_group": "P4/mmm", "property": "surface energy and work function", "of": {"face": "(1 0 1)", "termination": "MnAl, with MnAl at 2.20 Å beneath it as cut"}, "method": {"name": "r²SCAN on a slab", "program": "dft", "known_error": "In our r²SCAN tests on four faces of Fe and Ni, work functions were 0.25 to 1.0 eV too low, and Fe's mean surface energy matched measurement; other magnets' are untested."}, "notes": ["The slab was started in the crystal's magnetic order, and no other was tried at the face.", "The surface stress is rough: in our test on one face of a metal, it went from 0.8 to 1.9 N/m with the mesh and the thickness.", "The moments are sizes, for each element's outermost atoms, however deep those lie. Each is within a sphere whose radius is about 0.4 of its atom's shortest bond, so a change in that bond at the face changes the value by that alone.", "The cut breaks 31.7 Mn–Al (2.66 Å), 7.9 Al–Al (2.79 Å) and 7.9 Mn–Mn (2.79 Å) bonds per nm², for the two new faces together.", "The slab is bare and stoichiometric. A learned potential (PET-OMat) chose its cut and starting positions, from which r²SCAN relaxed it. A reconstruction may have been missed, and no other thickness was tried.", "The remaining notes are on the crystal's structure and ground state.", "r²SCAN can give a metal moments that are too large, or that the real one lacks, and can choose the wrong order.", "r²SCAN's large moments on Mn made several metals' volumes over 5% too large in our tests."], "structure": {"cell": {"a": 2.786, "c": 3.578}, "sites": [["Mn", "1a", 0, 0, 0], ["Al", "1d", 0.5, 0.5, 0.5]], "relaxed_in": "r²SCAN", "starting_structure": "a calculated one from the Materials Project", "slab": {"atoms": 20, "thickness_A": 11.0, "surface_cell": {"a": 2.79, "b": 9.07, "gamma": 90.0}}}, "values": {"surface_energy_J_per_m2": 1.61, "work_function_eV": 4.66, "tensile_surface_stress_averaged_over_directions_N_per_m": 0.4, "outer_atoms_move_out_from_slab_middle_A": {"Mn": 0.02, "Al": 0.12}, "moment_within_spheres_of_topmost_atoms_μB": {"Mn": 3.71}, "their_moment_within_spheres_in_the_crystal_μB": {"Mn": 3.16}}, "ground_state": {"method": "r²SCAN", "program": "dft", "energy_above_hull_meV_per_atom": 0, "magnetic_order": "antiferromagnetic"}, "run_times": {"this_property": ["The learned potential PET-OMat, screening and relaxations of candidate slabs, 3 runs (at most 96 atoms): from 24 s (1 face) to 90 s (12 faces) on 16 vCPUs, summing to 2.3 min.", "r²SCAN relaxation in a fixed cell, 4 runs (spin-polarised, cell with vacuum): from 16 s (8 atoms, 169 k-points, 3 steps) to 4.9 min (16 atoms, 78 k-points, 5 steps) on 16 vCPUs, summing to 7.7 min.", "r²SCAN single point, 3 runs (spin-polarised, cell with vacuum): from 41 s (20 atoms, 120 k-points) to 2.0 min (16 atoms, 160 k-points) on 16 vCPUs (AMD EPYC), summing to 3.5 min.", "r²SCAN single point, 4 runs (spin-polarised): from 17 s (4 atoms, 4,000 k-points) to 89 s (8 atoms, 400 k-points, cell with vacuum) on 4 vCPUs (AMD EPYC), summing to 3.1 min.", "Together these used 3.8 vCPU-hours.", "These runs were for 4 cuts of its faces together."]}}